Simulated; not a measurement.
{"formula": "BaYb2Se4", "space_group": "Pnma", "property": "orbital make-up of the electronic states", "method": {"name": "r²SCAN+rVV10, with Löwdin's projections of the states", "program": "our DFT code", "known_error": "In our tests on 61 crystals, our DFT code and VASP agreed within 0.05 eV on a centre and 1 point on a share nine times in ten, but another choice of orbitals often changes a share by 10 to 60% of itself, and typically moves a centre by 0.1 eV, or by 0.3 for an early metal's d and 0.7 for a metal's p."}, "notes": ["Our DFT code projects the states on free atoms' orbitals, made orthogonal by Löwdin's method, and our own script averages over energy, so counts and shares are approximate.", "A shell's centre is the mean energy of the middle 80% of its filled states, over all its element's atoms, and its marks are the means around their 10% and 90% points. Its count includes its share of the bonds, so a formally empty shell has one too.", "Energies are from the Fermi level, and states are counted down to −12 eV, or −17 for Ba 5p, Yb 5d and Se 4p. A shell may have gaps between its marks, so its centre is a mean and needn't be a level. Weight in a distant band can pull a mark far out, and the centre too.", "Densities of states are of both spins, and are converged to about 5%, except beside narrow peaks and in dips. Those at the Fermi level are averaged over about 0.1 eV, so beside a steep edge they take in its tail.", "The rest of the states lies in shells that aren't named, such as most elements' outer s, or in no orbital, as between the atoms. Most metals' empty p shells aren't projected on, so their neighbours' counts and shares take in part of that weight.", "The empty d shell of Ba is projected on for the shares, and not for the counts.", "The d shells of Ba and Yb are wide enough to take in part of the neighbours' states, so their weight in the filled states and at the Fermi level can be too high.", "These states are calculated without spin–orbit coupling, which would split Ba 5p, Se 4p and Yb 4f.", "The remaining notes are on the crystal's structure and ground state.", "r²SCAN binds trivalent Yb too weakly, by about 0.6 eV for each Yb atom beyond its usual error, and divalent YbCl₂ by 0.4, in our tests against measurement. It also puts Yb's filled 4f levels too high, which narrows the gap of a compound of divalent Yb or closes it.", "r²SCAN+rVV10 can give a metal moments that are too large, or that the real one lacks, and can choose the wrong order."], "caution": "The crystal's structure or ground state is in some doubt; see the notes after the results.", "values": {"filled_shells": {"Ba 5p": {"electrons_per_atom": 6.0, "centre_eV": -12.24, "lower_mark_eV": -12.9, "upper_mark_eV": -11.3}, "Yb 5d": {"electrons_per_atom": 1.9, "centre_eV": null, "lower_mark_eV": null, "upper_mark_eV": -1.0}, "Yb 4f": {"electrons_per_atom": 13.3, "centre_eV": -1.46, "lower_mark_eV": -2.1, "upper_mark_eV": -0.8}, "Se 4p": {"electrons_per_atom": 4.8, "centre_eV": -1.69, "lower_mark_eV": -3.0, "upper_mark_eV": -0.5}}, "states_at_the_fermi_level_per_eV_per_atom": 0.94, "mean_states_per_eV_per_atom_in_ranges_from_the_fermi_level": {"−1.5 to 0 eV": 1.89, "−0.3 to 0 eV": 0.57, "0 to 0.3 eV": 0.85, "0 to 1.5 eV": 0.19}, "shares_at_the_fermi_level_percent": {"Yb 4f": 68, "Se 4p": 29, "Yb 5d": 2, "Ba 5d": 1, "the rest": 1}, "states_at_the_fermi_level_per_eV_per_atom_of_its_element": {"Ba 5d": 0.056, "Yb 5d": 0.05, "Yb 4f": 2.24, "Se 4p": 0.47}}, "structure": {"cell": {"a": 12.506, "b": 4.178, "c": 15.019}, "sites": [["Ba", "4c", 0.2404, 0.25, 0.165], ["Yb", "4c", 0.0815, 0.25, 0.9001], ["Yb", "4c", 0.0644, 0.25, 0.3909], ["Se", "4c", 0.0848, 0.25, 0.5768], ["Se", "4c", 0.3749, 0.25, 0.5238], ["Se", "4c", 0.2945, 0.25, 0.8354], ["Se", "4c", 0.4752, 0.25, 0.2838]], "relaxed_in": "r²SCAN+rVV10", "starting_structure": "a calculated one from the Materials Project"}, "ground_state": {"method": "r²SCAN+rVV10", "program": "our DFT code", "energy_above_hull_meV_per_atom": 5, "magnetic_order": "antiferromagnetic", "kind_of_order_is_decided_in_this_method": false}, "notes_on_the_results": {"notes": ["Part of Yb 5d lies far down, among the s bands, which pull its lower mark down to −12.1 eV, and can pull its centre too, which comes out at −4.12 eV, so neither is given as a value.", "Within 1.5 eV of the Fermi level the density of states, per eV and atom and averaged over about 0.1 eV, is highest (5.65) at the lower end of that range. Within 1.5 eV of the Fermi level it is lowest (0.000) at +1.35 eV.", "The remaining notes are on the crystal's structure and ground state.", "The crystal's relaxation moved far from the starting structure.", "The magnetic order is undecided, since the lowest states are too close to rank with confidence.", "With an open 4f shell on Yb, the crystal may really have a gap: in our tests r²SCAN left none in NaYbS₂, to which HSE06 gave 2.2 eV."]}, "run_times": {"this_property": ["Our DFT code, r²SCAN+rVV10 single point with density of states, with its SCF unconverged, 2 runs (28 atoms, 81 k-points, 480-point k-mesh for the density of states, spin-polarised): 15 to 19 min each on 16 vCPUs (AMD EPYC).", "Our DFT code, r²SCAN+rVV10 single point with density of states, 2 runs (28 atoms, 81 k-points, 480-point k-mesh for the density of states, spin-polarised): 44 to 48 min each on 32 vCPUs (AMD EPYC).", "Together these used 58 vCPU-hours.", "Of these, the runs added for the analysis of the shells (methods run: r²SCAN+rVV10) used 31 vCPU-hours.", "Of these, the runs added for the analysis of the Fermi level (methods run: r²SCAN+rVV10) used 27 vCPU-hours.", "A calculation may also rest on runs that weren't added for it."]}}